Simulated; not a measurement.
{"formula": "EuS", "space_group": "Fm-3m", "property": "relaxed structure and ground state", "method": {"name": "PBE0", "program": "our DFT code", "in_general": "The crystal is relaxed with density functional theory in our DFT code, a plane-wave PAW code, using PBE0, a hybrid functional with a quarter of exact exchange, with spin. DFT starts from a learned potential's guess (PET-MAD or PET-OMat) where that lies near the starting structure, and from the starting structure too where the guess goes far. A few collinear magnetic orders are tried wherever a moment survives, and the relaxation keeps the starting symmetry unless such an order lowers it. All this is at 0 K, for perfectly ordered crystals, without zero-point energy, spin–orbit coupling, a Hubbard U or long-range dispersion forces. Here r²SCAN relaxes each crystal first and searches its magnetic orders. PBE0 then relaxes it again on a coarser k-mesh, and its energy is corrected to the usual mesh by the change that r²SCAN shows between the two. In HSE06, where we tested it, that leaves an error of about 2 meV per atom in an insulator, and up to 20 in a metal. Where both functionals give a crystal no moments and a gap of over 0.15 eV, and r²SCAN shows that the coarser mesh displaces its structure, that is corrected in the same way.", "caveats": ["With divalent europium a hybrid's gap can depend on the code. In HSE06, on the same structures of 18 such crystals, VASP's gap was 6 to about 75% narrower than that of our DFT code, with a median of 13%. The difference was mostly about 0.2 eV, so it matters most in narrow gaps. Our DFT code is probably nearer to HSE06's own result, since its all-electron and PAW gaps agreed within 3% in three such crystals, though no independent code has confirmed that."]}, "notes": ["Eu's 4f electrons are in the valence. Functionals often place such levels poorly, and we haven't tested PBE0 on them."], "caution": "Some of these results are doubtful; see the notes after them.", "structure": {"cell": {"a": 5.974}, "sites": [["Eu", "4a", 0, 0, 0], ["S", "4b", 0.5, 0.5, 0.5]], "relaxed_in": "PBE0", "starting_structure": "a measured one from the Crystallography Open Database", "before_relaxation": {"space_group": "Fm-3m", "cell": {"a": 5.969}, "sites": [["Eu", "4a", 0, 0, 0], ["S", "4b", 0.5, 0.5, 0.5]]}}, "values": {"volume_Å3_per_atom": 26.65, "density_g_per_cm3": 5.73, "formation_energy_eV_per_atom": -2.337, "band_gap_eV": 1.42, "least_direct_gap_eV": 1.67, "magnetic_order": "ferromagnetic", "net_spin_moment_μB_per_formula_unit": 7.0, "largest_atomic_spin_moment_μB": 6.89}, "measured": ["Measured at an unlisted temperature: a = 5.969 Å (Nowacki, Zeitschrift für Kristallographie, 1938; COD 8104348). Cells that old were often given in kX units, and so may be 0.2% too short. The relaxed volume is 0.2% larger."], "notes_on_the_results": {"notes": ["Relaxed EuS: space group Fm-3m, 2 atoms in the primitive cell, 26.65 Å³ per atom, 5.73 g/cm³", "Neighbours: Eu has 6 S at 2.99 Å [EuS₆ octahedron]. S has 6 Eu at 2.99 Å.", "Formation energy: −2.337 eV per atom, from distorted bcc Eu (space group Cmme, antiferromagnetic in the lowest state that our search found in PBE0) and orthorhombic S₈ (space group Fddd).", "Magnetism: ferromagnetic, with a net moment of 7.00 μB per formula unit (μ₀M = 1.530 T). The pairs that S bridges at over 140° are Eu–S–Eu at 5.97 Å (180°). The moments within atomic spheres, whose radii are about 0.4 of each atom's shortest bond and so grow with it, are Eu 6.89, S −0.06 μB. r²SCAN's lowest order has no gap, so the orders were also searched in r²SCAN with a U, and its best with opposed spins was then relaxed in PBE0 too. In PBE0 that lies 4.3 meV per Eu above parallel spins. In r²SCAN itself, the best order with opposed spins lies 27 meV per Eu above parallel spins.", "PBE0 began from r²SCAN's result, and ran on a coarser k-mesh. r²SCAN makes this crystal a metal, unlike PBE0, so it can't correct the energy for that mesh, which may leave it off by a few meV per atom.", "r²SCAN had relaxed the crystal to 25.33 Å³ per atom.", "Band gap (PBE0): 1.42 eV, indirect, from Γ to X. Both edges belong to the majority spin. The least direct gap within one spin is 1.67 eV, at X. On this structure r²SCAN has no gap."]}, "run_times": {"this_calculation": ["Our DFT code, r²SCAN single point, 12 runs (spin-polarised): from 7 s (2 atoms, 1,024 k-points) to 64 s (8 atoms, 432 k-points, light settings) on 4 vCPUs (Intel Xeon), summing to 5.1 min.", "Our DFT code, r²SCAN single point, 2 runs (spin-polarised): 34 s (4 atoms, 2,048 k-points) and 39 s (8 atoms, 1,024 k-points) on 16 vCPUs (Intel Xeon).", "Our DFT code, r²SCAN relaxation, 2 runs (2 atoms, spin-polarised): 59 s (12×12×12 k-mesh, 5 steps) and 78 s (16×16×16 k-mesh, 4 steps) on 4 vCPUs (Intel Xeon).", "Our DFT code, r²SCAN relaxation (4 atoms, 2,048 k-points, spin-polarised, 4 steps): 58 s on 16 vCPUs (Intel Xeon).", "Our DFT code, r²SCAN+U single point, 14 runs (spin-polarised): from 2 s (2 atoms, 5×5×5 k-mesh, light settings) to 25 s (8 atoms, 128 k-points, light settings) on 4 vCPUs (Intel Xeon), summing to 2.3 min.", "Our DFT code, r²SCAN+U search for the lowest filling of the orbitals, 2 runs (2 atoms, 4×4×4 k-mesh, spin-polarised, light settings): 2 to 13 s each on 4 vCPUs (Intel Xeon).", "Our DFT code, PBE0 single point, 7 runs (spin-polarised): from 12 s (2 atoms, 7×7×7 k-mesh) to 17 min (4 atoms, 512 k-points) on 16 vCPUs (Intel Xeon), summing to 47 min.", "Our DFT code, PBEsol+U single point, 4 runs (spin-polarised): from 1 s (2 atoms, 4×4×4 k-mesh) to 3 s (4 atoms, 32 k-points) on 4 vCPUs (Intel Xeon), summing to 7 s.", "Our DFT code, PBEsol+U search for the lowest filling of the orbitals (2 atoms, 4×4×4 k-mesh, spin-polarised, light settings): 2 s on 4 vCPUs (Intel Xeon).", "Our DFT code, PBE0 relaxation, 3 runs (spin-polarised): from 9.4 min (2 atoms, 1,024 k-points, 4 steps) to 34 min (4 atoms, 512 k-points, 5 steps) on 16 vCPUs (Intel Xeon), summing to 70 min.", "Our DFT code, r²SCAN single point with band energies, 4 runs (2 atoms, 16×16×16 k-mesh, spin-polarised): from 11 s (bands at 3 k-points) to 21 s (bands at 413 k-points) on 4 vCPUs (Intel Xeon), summing to 57 s.", "Our DFT code, PBE0 single point with band energies (2 atoms, 7×7×7 k-mesh, bands at 4 k-points, spin-polarised): 28 s on 16 vCPUs (Intel Xeon).", "Together these used 33 vCPU-hours."]}}